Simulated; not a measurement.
{"formula": "SrLaGa", "space_group": "Cmcm", "property": "plasma frequency and Fermi velocity", "method": {"name": "r²SCAN", "program": "The DFT code and BoltzTraP2 26.3.1", "known_error": "In our tests on 28 metals, its plasma frequencies missed the measured ones by 13% in the median and were mostly too high, most of all in the magnets Fe and FeSn, at 1.7 and 2.6 times the measured."}, "notes": ["BoltzTraP2 interpolated the bands from 2512 irreducible k-points. The sums over the Fermi surface are at 300 K, without spin–orbit coupling, averaged over magnetic domains. The plasma frequency is Drude's, unscreened. All electrons are taken to have one mean free path λ, which isn't calculated. Correlations that make electrons heavier are left out.", "These are the figures of the magnetic order that is given, and can change much with that order."], "caution": "The crystal's structure or ground state is in some doubt; see the notes after the results.", "values": {"plasma_frequency_eV": 1.39, "rms_fermi_velocity_1e5_m_per_s": 2.19, "resistivity_times_mean_free_path_1e-16_ohm_m2": 62.1, "lowest_plasma_frequency_eV": 1.31, "highest_plasma_frequency_eV": 1.52, "resistivity_times_mean_free_path_along_best_axis_1e-16_ohm_m2": 52.2, "resistivity_times_mean_free_path_along_worst_axis_1e-16_ohm_m2": 71.3}, "structure": {"cell": {"a": 4.566, "b": 22.749, "c": 4.279}, "sites": [["Sr", "4c", 0, 0.1863, 0.25], ["La", "4c", 0, 0.4306, 0.25], ["Ga", "4c", 0, 0.034, 0.25]], "relaxed_in": "r²SCAN", "starting_structure": "a calculated one from the Alexandria database"}, "ground_state": {"method": "r²SCAN", "program": "dft", "energy_above_hull_meV_per_atom": null, "magnetic_order": "antiferromagnetic"}, "notes_on_the_results": {"notes": ["The plasma frequency is 1.52 eV along c, 1.35 along b and 1.31 along a, with a root mean square of 1.39. On their own k-mesh, these sums have 0.58 states per eV and atom at the Fermi level.", "The resistivity times λ is 52.2 × 10⁻¹⁶ Ω m² along c, 66.2 along b and 71.3 along a, with a harmonic mean of 62.1.", "The remaining notes are on the crystal's structure and ground state.", "Each spin is spread over several atoms or lies between them. The spin density's absolute value adds up to 0.80 μB per formula unit, and the moments within atomic spheres, without their signs, to 0.04. The state that counts as parallel spins has a net moment of 0.88 μB per formula unit. DFT often gives a metal weak moments that the real one lacks, so this one's may not be real.", "In its magnetic order, a distortion shifts atoms by up to 0.01 Å, which is averaged out in the structure that is given."]}, "run_times": {"this_property": ["r²SCAN single point with band energies, 2 runs (12 atoms, 240 k-points, spin-polarised): 7.2 min (bands at 132 k-points) and 9.2 min (bands at 50 k-points) on 4 vCPUs (Intel Xeon).", "r²SCAN single point with band energies, 9 runs (12 atoms, 240 k-points, spin-polarised): from 64 s (bands at 320 k-points) to 6.5 min (bands at 838 k-points) on 16 vCPUs (Intel Xeon), summing to 32 min.", "BoltzTraP2, band interpolation and Boltzmann transport, 5 runs (12 atoms, 16 bands): from 7 s (944 irreducible k-points) to 25 s (2,512 irreducible k-points) on 4 vCPUs, summing to 65 s.", "Together these used 9.7 vCPU-hours."]}}